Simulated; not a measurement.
{"formula": "In2Ga7", "space_group": "P-31m", "property": "plasma frequency and Fermi velocity", "method": {"name": "r²SCAN", "program": "The DFT code and BoltzTraP2 26.3.1", "known_error": "In our tests on 28 metals, its plasma frequencies missed the measured ones by 13% in the median and were mostly too high, most of all in the magnets Fe and FeSn, at 1.7 and 2.6 times the measured."}, "notes": ["BoltzTraP2 interpolated the bands from 2672 irreducible k-points. The sums over the Fermi surface are at 300 K, without spin–orbit coupling. The plasma frequency is Drude's, unscreened. All electrons are taken to have one mean free path λ, which isn't calculated. Correlations that make electrons heavier are left out."], "caution": "The crystal's structure or ground state is in some doubt; see the notes after the results.", "values": {"plasma_frequency_eV": 9.29, "rms_fermi_velocity_1e5_m_per_s": 14.0, "resistivity_times_mean_free_path_1e-16_ohm_m2": 8.39, "lowest_plasma_frequency_eV": 8.5, "highest_plasma_frequency_eV": 9.66, "resistivity_times_mean_free_path_along_best_axis_1e-16_ohm_m2": 7.92, "resistivity_times_mean_free_path_along_worst_axis_1e-16_ohm_m2": 9.52}, "structure": {"cell": {"a": 6.071, "c": 5.782}, "sites": [["In", "2c", "1/3", "2/3", 0], ["Ga", "1a", 0, 0, 0], ["Ga", "6k", 0.3184, 0, 0.3457]], "relaxed_in": "r²SCAN", "starting_structure": "a calculated one from the Alexandria database"}, "ground_state": {"method": "r²SCAN", "program": "dft", "energy_above_hull_meV_per_atom": 96, "magnetic_order": "none"}, "notes_on_the_results": {"notes": ["The plasma frequency is 9.66 eV in the ab plane and 8.50 along c, with a root mean square of 9.29. On their own k-mesh, these sums have 0.35 states per eV and atom at the Fermi level.", "The resistivity times λ is 7.92 × 10⁻¹⁶ Ω m² in the ab plane and 9.52 along c, with a harmonic mean of 8.39.", "The remaining notes are on the crystal's structure and ground state.", "The crystal's relaxation moved far from the starting structure."]}, "run_times": {"this_property": ["r²SCAN single point with band energies (9 atoms, 7×7×7 k-mesh, bands at 65 k-points): 17 s on 4 vCPUs (AMD EPYC).", "r²SCAN single point with band energies, 8 runs (9 atoms, 7×7×7 k-mesh): from 7 s (bands at 376 k-points) to 47 s (bands at 2,672 k-points) on 16 vCPUs (AMD EPYC), summing to 2.5 min.", "BoltzTraP2, band interpolation and Boltzmann transport, 5 runs (9 atoms, 6 bands): from 9 s (65 irreducible k-points) to 59 s (2,672 irreducible k-points) on 4 vCPUs (AMD EPYC), summing to 1.8 min.", "Together these used 49 vCPU-minutes."]}}